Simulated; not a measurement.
{"series": "The Σ7 (321)[-111] symmetric tilt boundary in fcc crystals", "what_changes": "the crystal", "about": "These values are gathered from the members' own records, and the series may have further members that aren't given here. A pair of members is compared in the methods that have both. The methods disagree on it if two put it in opposite orders, each by more than any stated margin, and it's otherwise too close to tell if one is within that margin. Signs are counted likewise. A percentage is null where the mean size is within the margin. Agreement between methods doesn't show that they're right.", "quantities": [{"quantity": "the boundary's energy, in J/m²", "methods_and_checks": [{"for": ["Ag", "Al", "Au", "Cu", "Ir", "Rh"], "about": "DFT at 0 K in the DFT code, on the lowest form that a search with potentials found, but for any that was set aside. r²SCAN relaxed it, and PBEsol and RPBE are single points, scaled to their own bulk volumes. The parted faces keep the boundary's repeat, with no larger reconstruction, and may keep part of the boundary. This sort missed its lab check, of clean boundaries in metals. The median of three of our higher-energy boundaries stood for a polycrystal. The energies were measured hot, and ours are at 0 K. Works of separation are unchecked."}, {"for": ["Co", "Ni", "Pd", "Pt"], "about": "DFT at 0 K in the DFT code, on the lowest form that a search with potentials found, but for any that was set aside. The parted faces keep the boundary's repeat, with no larger reconstruction, and may keep part of the boundary. This sort missed its lab check, of clean boundaries in metals. The median of three of our higher-energy boundaries stood for a polycrystal. The energies were measured hot, and ours are at 0 K. Works of separation are unchecked."}], "members": [{"member": "Ag", "r²SCAN": 0.533, "PBEsol": 0.647, "RPBE": 0.422}, {"member": "Al", "r²SCAN": 0.642, "PBEsol": 0.542, "RPBE": 0.476}, {"member": "Au", "r²SCAN": 0.347, "PBEsol": 0.482, "RPBE": 0.289}, {"member": "Co"}, {"member": "Cu", "r²SCAN": 0.951, "PBEsol": 0.993, "RPBE": 0.774}, {"member": "Ir", "r²SCAN": 1.521, "PBEsol": 1.681, "RPBE": 1.406}, {"member": "Ni"}, {"member": "Pd"}, {"member": "Pt"}, {"member": "Rh", "r²SCAN": 1.348, "PBEsol": 1.522, "RPBE": 1.233}]}, {"quantity": "the work of separation, in J/m²", "methods_and_checks": [{"for": ["Ag", "Al", "Au", "Cu", "Ir", "Rh"], "about": "DFT at 0 K in the DFT code, on the lowest form that a search with potentials found, but for any that was set aside. r²SCAN relaxed it, and PBEsol and RPBE are single points, scaled to their own bulk volumes. The parted faces keep the boundary's repeat, with no larger reconstruction, and may keep part of the boundary. This sort missed its lab check, of clean boundaries in metals. The median of three of our higher-energy boundaries stood for a polycrystal. The energies were measured hot, and ours are at 0 K. Works of separation are unchecked."}, {"for": ["Co", "Ni", "Pd", "Pt"], "about": "DFT at 0 K in the DFT code, on the lowest form that a search with potentials found, but for any that was set aside. The parted faces keep the boundary's repeat, with no larger reconstruction, and may keep part of the boundary. This sort missed its lab check, of clean boundaries in metals. The median of three of our higher-energy boundaries stood for a polycrystal. The energies were measured hot, and ours are at 0 K. Works of separation are unchecked."}], "members": [{"member": "Ag", "r²SCAN": 1.64, "PBEsol": 1.77, "RPBE": 0.93}, {"member": "Al", "r²SCAN": 1.57, "PBEsol": 1.75, "RPBE": 1.3}, {"member": "Au", "r²SCAN": 1.75, "PBEsol": 1.93, "RPBE": 1.01}, {"member": "Co"}, {"member": "Cu", "r²SCAN": 2.79, "PBEsol": 2.94, "RPBE": 1.94}, {"member": "Ir", "r²SCAN": 4.77, "PBEsol": 5.04, "RPBE": 3.86}, {"member": "Ni"}, {"member": "Pd"}, {"member": "Pt"}, {"member": "Rh", "r²SCAN": 4.01, "PBEsol": 4.34, "RPBE": 3.15}]}, {"quantity": "the excess volume, in Å³/Å²", "methods_and_checks": [{"for": ["Ag", "Al", "Au", "Cu", "Ir", "Rh"], "about": "DFT at 0 K in the DFT code, on the lowest form that a search with potentials found, but for any that was set aside. r²SCAN relaxed it, and PBEsol and RPBE are single points, scaled to their own bulk volumes. The parted faces keep the boundary's repeat, with no larger reconstruction, and may keep part of the boundary. This sort missed its lab check, of clean boundaries in metals. The median of three of our higher-energy boundaries stood for a polycrystal. The energies were measured hot, and ours are at 0 K. Works of separation are unchecked."}, {"for": ["Co", "Ni", "Pd", "Pt"], "about": "DFT at 0 K in the DFT code, on the lowest form that a search with potentials found, but for any that was set aside. The parted faces keep the boundary's repeat, with no larger reconstruction, and may keep part of the boundary. This sort missed its lab check, of clean boundaries in metals. The median of three of our higher-energy boundaries stood for a polycrystal. The energies were measured hot, and ours are at 0 K. Works of separation are unchecked."}], "members": [{"member": "Ag", "r²SCAN": 0.3}, {"member": "Al", "r²SCAN": 0.44}, {"member": "Au", "r²SCAN": 0.29}, {"member": "Co"}, {"member": "Cu", "r²SCAN": 0.25}, {"member": "Ir", "r²SCAN": 0.28}, {"member": "Ni"}, {"member": "Pd"}, {"member": "Pt"}, {"member": "Rh", "r²SCAN": 0.25}]}]}